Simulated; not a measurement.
{"formula": "Zn3Mn3(AsO4)4", "space_group": "P2_1/c", "property": "band gap", "method": {"name": "HSE06, without phonons or spin–orbit coupling", "program": "dft", "known_error": "In our tests on eight chalcogenides of divalent manganese, HSE06 missed the measured gap by 0.3 eV on average, and was about 1 eV too narrow in the one oxide."}, "notes": ["Whether the gap is direct is judged in the zone of the magnetic cell, which is twice as large as the crystal's primitive cell and folds its bands.", "Excitations within a partly filled d shell can absorb light far below this gap.", "The remaining notes are on the crystal's structure and ground state.", "r²SCAN+U can choose the wrong magnetic order, or give one to a crystal that really has none."], "values": {"band_gap_eV": 3.19, "gap_type": "direct", "least_direct_gap_eV": 3.19, "sizes_of_the_largest_moments_within_atomic_spheres_μB": {"Mn": 4.19}}, "structure": {"cell": {"a": 8.439, "b": 5.286, "c": 15.87, "beta": 109.5}, "sites": [["Zn", "2a", 0, 0, 0], ["Zn", "4e", 0.2867, 0.0887, 0.2774], ["Mn", "2d", 0.5, 0, 0.5], ["Mn", "4e", 0.2118, 0.5317, 0.3775], ["As", "4e", 0.0323, -0.0017, 0.6437], ["As", "4e", 0.4149, 0.5201, 0.6084], ["O", "4e", 0.0089, 0.6838, 0.6224], ["O", "4e", 0.0822, 0.1807, 0.5713], ["O", "4e", 0.1579, 0.5862, 0.8462], ["O", "4e", 0.1787, 0.0686, 0.745], ["O", "4e", 0.2532, 0.5935, 0.5151], ["O", "4e", 0.3831, 0.5845, 0.7037], ["O", "4e", 0.4266, 0.2291, 0.8943], ["O", "4e", 0.4942, 0.7416, 0.8985]], "relaxed_in": "r²SCAN+U (U = 1.7 eV on Mn)", "starting_structure": "a calculated one from the Materials Project"}, "ground_state": {"method": "r²SCAN+U", "program": "dft", "energy_above_hull_meV_per_atom": 37, "band_gap_eV": 2.11, "magnetic_order": "antiferromagnetic"}, "run_times": {"this_property": ["HSE06 single point with band energies (104 atoms, 4 k-points, bands at 1 k-point, spin-polarised): 2.6 min on 32 vCPUs (Intel Xeon)."]}}